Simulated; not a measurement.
{"film": "amorphous In–Ga–Zn oxide (In:Ga:Zn = 2:3:1)", "defect": "one added H", "method": "Plane-wave PAW DFT in VASP 6.6.1, with the potentials In_d, Ga_d_GW, Zn, O and H, at 450 eV, in a periodic amorphous cell of about 72 metal atoms, made self-consistent at the one k-point (¼, ¼, ¼). Each run begins with a rough one in PBEsol, which in a charged cell gives a BRMIX warning, as it starts from neutral atoms. Every run is a single point at a structure that r²SCAN relaxed in our DFT code, in a cell that a learned potential had quenched. A defect's structure is a minimum from a search about one site. It needn't be the lowest there, nor its charge the stable one. The cell has one defect for about 100 O, and a uniform background cancels any charge. Its O are matched to the perfect film's by the least movement, which also names any vacant site, and a distance from the defect is from the nearest of that site and its H. r²SCAN and LAK are meta-GGAs, and HSE06 is a screened hybrid. A quadrupole coupling, as NMR sees it, is C_Q = eQV_zz/h, where V_zz is the largest principal value in size of the electric field gradient at the nucleus, with the atoms at rest and no spin. η is that tensor's asymmetry, from 0 to 1, and near 1 the sign of C_Q means little. Q is 2.85783 for ²H, −25.58 for ¹⁷O, 772 for ¹¹⁵In, 107 for ⁷¹Ga and 122 for ⁶⁷Zn, in mb (Pyykkö, Mol. Phys. 116, 1328, 2018), the last good to 8%. The cores are frozen, so their polarisation is left out. The atoms described are any H, any hydroxyl's O, the nearest metal to any H on metal and, where electrons are trapped, the nearby metal or pair of metals whose spheres gain most s electrons in r²SCAN. Beside an H, those must also match the metals that hold the electrons in our DFT code. If that leaves no O or no metal, the most changed one is added, which is that within 4 Å whose 1s level the defect moves most, up or down. In, Ga and Zn count as bonded to O within 2.65, 2.35 and 2.5 Å, and to H within 2.45, 2.2 and 2.25, and H to O within 1.3.", "film's_making": "The film is modelled by 8 cubic, periodic and stoichiometric cells of 174 atoms, with no surface and no hydrogen of their own. A learned potential cooled each from a melt, at 10 K/ps from 1,900 to 700 K, at no pressure. r²SCAN relaxed the cells to zero pressure, though a cube keeps a shear stress of about 1 GPa, and aged them: it put a vacancy (neutral, and +2) or a proton at each O, or a hydride beside each metal atom, relaxed, undid that and relaxed again, and kept any form that was over 0.04 eV lower with no O–O or metal–metal bond. A wider search can still find lower ones. A sputtered or ALD film isn't made so, and its structure may differ.", "known_errors": "Against PySCF's r²SCAN with all electrons in 11 small molecules, the gradients at In, Ga and Zn were on average 10 to 12% too small with the usual potentials, and 2 to 4% with semicore ones, which free the next s and p shells. With either they were about 4% too small at O, and 3% too large at H. In four cells of amorphous InGaZnO₄, semicore potentials raised In's by 10%, Ga's by 9% and Zn's by 4%. No value here is corrected for that. In five defects' cells with the usual potentials, a cutoff of 600 eV or four k-points moved an element's in r²SCAN by under 1% on average. No larger cell was tried, and no second code has repeated a film.", "lab_check": "Against seven measured couplings of Zn, Ga and O in crystalline oxides and hydroxides, r²SCAN's median miss was 20%, which misses our bar of 15%, LAK's 20% and HSE06's 18%. r²SCAN's were 20 to 26% too small at three Ga, 43% at the one Zn, and up to 17% too large at three O. With semicore potentials, which we tried afterwards, its median miss was 18%. We found none at In or H, or in a film.", "series": "Quadrupole couplings: added H atoms in amorphous In–Ga–Zn oxide (In:Ga:Zn = 2:3:1)", "cell": {"name": "cell 5, site 122", "atoms_with_no_defect": "In24 Ga36 Zn12 O102", "side_Å": 12.95, "film's_density_g/cm³": 5.81}, "charge": "+1", "hydrogen_is": "a hydroxyl", "atoms_within_4_Å_of_the_defect_or_described_below,_by_their_numbers_in_this_cell,_xyz_in_Å": "H 174: 0.00 0.00 0.00; O 88: -0.63 0.46 0.60; O 156: 1.18 -0.59 -1.03; O 128: -0.03 -2.32 0.85; Ga 26: -2.41 0.82 0.06; Ga 25: 1.64 -1.97 0.17; Ga 36: 1.99 1.09 -1.31; Zn 70: -1.60 -2.19 -0.43; O 95: -2.45 -0.55 -1.25; In 4: -0.34 1.00 2.60; O 99: 0.83 2.49 -1.03; Zn 71: 0.03 -0.83 -2.72; O 129: -0.47 1.10 -3.10; Ga 37: -0.77 2.58 -1.98; O 137: -0.55 -2.61 -2.08; O 122: 1.91 0.77 2.70; O 82: -2.36 2.18 -1.16; O 100: -2.41 1.73 1.87; O 153: 3.40 1.18 -0.11; O 135: 3.08 -1.46 1.15; Ga 56: -0.41 -2.46 2.65; O 123: -0.58 -0.86 3.56; Ga 28: 3.35 0.43 1.59; O 165: -0.05 3.16 2.24", "nuclei": [{"nucleus": "²H of atom 174", "is": "a hydroxyl's H", "neighbours_(and_how_many_O_each_metal_has)": "nearest O at 0.983 and 1.67 Å; its O has Ga at 1.90 Å (5 O), In at 2.09 Å (6 O)", "C_Q_MHz": {"r²SCAN": 0.224, "LAK": 0.223, "HSE06": 0.225}, "η": {"r²SCAN": 0.08, "LAK": 0.08, "HSE06": 0.09}}, {"nucleus": "¹⁷O of atom 88", "is": "a hydroxyl's O", "neighbours_(and_how_many_O_each_metal_has)": "Ga at 1.90 Å (5 O), In at 2.09 Å (6 O); H at 0.983 Å", "from_the_defect_Å": 0.98, "in_the_perfect_film": "Ga at 1.83 Å (5 O), Zn at 2.09 Å (5 O), In at 2.10 Å (6 O)", "moved_from_there_Å": 0.68, "in_the_perfect_film_in_r²SCAN": {"C_Q_MHz": 4.68, "η": 0.85}, "C_Q_MHz": {"r²SCAN": 6.61, "LAK": 6.43, "HSE06": 6.78}, "η": {"r²SCAN": 0.63, "LAK": 0.72, "HSE06": 0.61}}, {"nucleus": "⁷¹Ga of atom 26", "is": "the most changed metal within 4 Å", "neighbours": "O at 1.83, 1.90, 1.90, 1.98 and 2.02 Å; nearest metal Ga at 2.77 Å", "from_the_defect_Å": 2.55, "in_the_perfect_film": "O at 1.82, 1.83, 1.93, 1.96 and 2.12 Å; nearest metal Ga at 2.80 Å", "moved_from_there_Å": 0.11, "in_the_perfect_film_in_r²SCAN": {"C_Q_MHz": -14.1, "η": 0.52}, "C_Q_MHz": {"r²SCAN": -4.8, "LAK": -4.9, "HSE06": -5.0}, "η": {"r²SCAN": 0.5, "LAK": 0.52, "HSE06": 0.47}}], "other_atoms_within_4_Å": {"columns": "the atom (and its neighbours), its distance from the defect in Å, C_Q in MHz in the perfect film in r²SCAN, the same here in r²SCAN, LAK and HSE06, and η here in r²SCAN", "rows": ["O 156 (Ga2Zn) 1.67 6.07 -4.45 -4.23 -4.61 0.97", "O 128 (Ga2Zn) 2.47 4.82 5.84 5.47 6.00 0.18", "Ga 25 (4 O) 2.57 15.6 17.5 17.3 17.9 0.94", "Ga 36 (4 O) 2.62 -9.0 -13.7 -13.7 -14.3 0.12", "Zn 70 (4 O, was 5 O) 2.75 -8.9 21.0 21.4 21.2 0.69", "O 95 (Ga2Zn, was InGa2Zn) 2.80 -3.23 -3.74 -3.61 -3.82 0.94", "In 4 (6 O) 2.80 225 251 249 262 0.28", "O 99 (InGa2) 2.82 5.60 5.92 5.47 6.15 0.52", "Zn 71 (4 O) 2.84 13.5 17.8 18.3 18.3 0.69", "O 129 (Ga2Zn) 3.33 6.35 6.16 5.85 6.30 0.26", "Ga 37 (4 O) 3.34 -14.6 -14.4 -14.3 -14.9 0.92", "O 137 (GaZn3) 3.38 -2.01 -1.34 -1.25 -1.45 0.51", "O 122 (InGa2) 3.39 5.82 5.83 5.47 6.07 0.22", "O 82 (InGa2) 3.42 5.27 4.48 4.20 4.67 0.57", "O 100 (In2Ga2) 3.51 -2.70 -2.22 -2.04 -2.34 0.35", "O 153 (In2Ga2, was InGa2) 3.60 3.78 2.70 2.53 2.83 0.95", "O 135 (Ga3) 3.60 4.28 4.40 4.05 4.59 0.77", "Ga 56 (4 O) 3.64 10.8 15.5 15.6 16.0 0.83", "O 123 (In2GaZn) 3.71 3.51 4.21 4.01 4.32 0.73", "Ga 28 (5 O, was 4 O) 3.73 22.1 -21.0 -21.3 -21.9 0.84", "O 165 (In4) 3.87 -1.45 -1.68 -1.62 -1.73 0.31"]}, "run_times": ["r²SCAN ground state, with core levels and field gradients, in VASP, 2 runs (174 to 175 atoms): 754 to 768 s each on 16 vCPUs (AMD EPYC, Intel Xeon).", "LAK ground state, with core levels and field gradients, in VASP (175 atoms): 1,370 s on 16 vCPUs (Intel Xeon).", "HSE06 ground state, with core levels and field gradients, in VASP (175 atoms): 3,688 s on 16 vCPUs (AMD EPYC)."]}